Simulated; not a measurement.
{"formula": "Hg2Mn2SF6", "space_group": "Fd-3m", "property": "phonon spectrum", "method": {"name": "harmonic phonons by finite displacements in r²SCAN+U", "program": "Our DFT code for the forces and phonopy 4.13 for the interpolation, with our own scripts for the force constants and sums", "known_error": "In our tests of r²SCAN, 11 of 136 crystals with a measured structure had an imaginary mode, and in 7 crystals whose lowest mode was at 20i to 73i cm⁻¹, VASP's lay within 9 cm⁻¹ of it."}, "notes": ["The force constants are from frozen waves at 4 distinct wavevectors, on a superlattice that is at least 15 Å across. The softest waves were calculated again with more k-points.", "Its magnetic state has less symmetry than its space group, as has any distortion that comes with it, which can split modes, and where it makes two kinds of one named point, the softer is listed.", "The zone's boundary is listed only where a wave doubles the cell.", "The dispersion's lines are in the reciprocal axes of the conventional cell, and run from Γ up to the wave that doubles the primitive cell. A point with * is interpolated, which is least sure for the lowest branches, and can make a real mode imaginary. The moments make some equivalent directions unlike. Each line is only one of those, and its indices don't say which. Without the LO–TO splitting, its longitudinal modes may be too low at ζ = 0, and any interpolated point is less sure.", "A negative frequency is an imaginary one.", "The values leave out spin–orbit coupling.", "The remaining notes are on the crystal's structure and ground state.", "In our tests on five chlorides and bromides, the gap in r²SCAN with a U was up to 1.5 eV too narrow. We have tested no fluoride, whose gap may be several eV too narrow.", "r²SCAN+U can choose the wrong magnetic order, or give one to a crystal that really has none."], "caution": "Some of these results are doubtful; see the notes after them.", "values": {"has_imaginary_modes": null, "highest_frequency_cm-1": 448, "optical_frequencies_at_gamma_cm-1": [-14, -14, -14, 46, 46, 46, 56, 57, 69, 69, 69, 110, 110, 111, 113, 113, 113, 115, 115, 138, 138, 138, 152, 156, 156, 163, 163, 164, 164, 164, 164, 167, 167, 168, 207, 208, 208, 236, 241, 270, 270, 273, 282, 282, 285, 289, 289, 290, 326, 326, 326, 351, 351, 351, 374, 374, 375, 390, 390, 390, 417, 430, 430], "frequencies_at_zone_boundary_cm-1": {"L": [-14, 23, 23, 33, 33, 46, 46, 57, 58, 58, 72, 72, 83, 90, 90, 90, 105, 106, 118, 118, 126, 132, 132, 137, 143, 144, 146, 147, 152, 161, 161, 165, 170, 186, 186, 197, 199, 217, 218, 220, 230, 235, 236, 241, 248, 272, 274, 289, 310, 327, 328, 334, 334, 334, 334, 350, 355, 368, 368, 372, 373, 374, 390, 434, 439, 448], "X": [14, 14, 35, 35, 36, 36, 44, 44, 58, 58, 65, 65, 92, 92, 112, 112, 118, 118, 119, 119, 119, 119, 125, 125, 133, 133, 134, 134, 168, 168, 182, 182, 188, 188, 190, 190, 202, 202, 211, 211, 230, 230, 237, 237, 251, 251, 296, 296, 319, 319, 322, 322, 339, 339, 348, 348, 354, 354, 362, 362, 380, 380, 417, 417, 445, 445]}, "dispersion_cm-1": {"(ζ, 0, 0)": {"ζ = 0": [-14, -14, -14, 0, 0, 0, 46, 46, 46, 56, 57, 69, 69, 69, 110, 110, 111, 113, 113, 113, 115, 115, 138, 138, 138, 152, 156, 156, 163, 163, 164, 164, 164, 164, 167, 167, 168, 207, 208, 208, 236, 241, 270, 270, 273, 282, 282, 285, 289, 289, 290, 326, 326, 326, 351, 351, 351, 374, 374, 375, 390, 390, 390, 417, 430, 430], "ζ = 1/2*": [5, 5, 17, 24, 24, 48, 50, 50, 50, 60, 69, 69, 79, 86, 86, 97, 111, 115, 119, 119, 119, 126, 132, 132, 133, 141, 143, 154, 160, 160, 166, 170, 170, 179, 179, 186, 197, 202, 202, 219, 226, 239, 255, 255, 257, 262, 279, 300, 300, 303, 312, 332, 332, 338, 342, 342, 364, 369, 369, 376, 379, 383, 383, 417, 441, 441], "ζ = 1": [14, 14, 35, 35, 35, 35, 44, 44, 58, 58, 64, 64, 92, 92, 111, 111, 117, 117, 119, 119, 119, 119, 125, 125, 133, 133, 133, 133, 167, 167, 182, 182, 187, 187, 190, 190, 201, 201, 209, 209, 229, 229, 235, 235, 247, 247, 298, 298, 319, 319, 321, 321, 339, 339, 348, 348, 354, 354, 362, 362, 380, 380, 406, 406, 448, 448]}, "(ζ, ζ, 0)": {"ζ = 0": [-14, -14, -14, 0, 0, 0, 46, 46, 46, 56, 57, 69, 69, 69, 110, 110, 111, 113, 113, 113, 115, 115, 138, 138, 138, 152, 156, 156, 163, 163, 164, 164, 164, 164, 167, 167, 168, 207, 208, 208, 236, 241, 270, 270, 273, 282, 282, 285, 289, 289, 290, 326, 326, 326, 351, 351, 351, 374, 374, 375, 390, 390, 390, 417, 430, 430], "ζ = 1/2*": [7, 12, 28, 30, 30, 44, 55, 55, 56, 56, 71, 76, 79, 88, 92, 99, 104, 108, 112, 114, 124, 130, 131, 131, 137, 145, 148, 148, 162, 163, 164, 170, 175, 183, 184, 191, 201, 208, 211, 215, 223, 238, 242, 251, 252, 261, 280, 303, 303, 308, 327, 333, 337, 338, 347, 349, 352, 362, 366, 368, 372, 386, 392, 431, 439, 446], "ζ = 1": [14, 14, 35, 35, 36, 36, 44, 44, 58, 58, 65, 65, 92, 92, 112, 112, 118, 118, 119, 119, 119, 119, 125, 125, 133, 133, 134, 134, 168, 168, 182, 182, 188, 188, 190, 190, 202, 202, 211, 211, 230, 230, 237, 237, 251, 251, 296, 296, 319, 319, 322, 322, 339, 339, 348, 348, 354, 354, 362, 362, 380, 380, 417, 417, 445, 445]}, "(ζ, ζ, ζ)": {"ζ = 0": [-14, -14, -14, 0, 0, 0, 46, 46, 46, 56, 57, 69, 69, 69, 110, 110, 111, 113, 113, 113, 115, 115, 138, 138, 138, 152, 156, 156, 163, 163, 164, 164, 164, 164, 167, 167, 168, 207, 208, 208, 236, 241, 270, 270, 273, 282, 282, 285, 289, 289, 290, 326, 326, 326, 351, 351, 351, 374, 374, 375, 390, 390, 390, 417, 430, 430], "ζ = 1/4*": [-14, 13, 13, 22, 23, 44, 51, 51, 55, 55, 69, 69, 72, 92, 92, 98, 98, 113, 114, 115, 116, 132, 134, 134, 146, 147, 148, 156, 157, 158, 158, 161, 170, 174, 174, 192, 192, 206, 207, 216, 230, 239, 257, 257, 258, 275, 277, 289, 298, 305, 307, 330, 330, 336, 347, 348, 358, 371, 371, 371, 380, 380, 390, 427, 435, 438], "ζ = 1/2": [-14, 23, 23, 33, 33, 46, 46, 57, 58, 58, 72, 72, 83, 90, 90, 90, 105, 106, 118, 118, 126, 132, 132, 137, 143, 144, 146, 147, 152, 161, 161, 165, 170, 186, 186, 197, 199, 217, 218, 220, 230, 235, 236, 241, 248, 272, 274, 289, 310, 327, 328, 334, 334, 334, 334, 350, 355, 368, 368, 372, 373, 374, 390, 434, 439, 448]}}, "density_of_states": {"bin_width_cm-1": 25, "percent_of_modes": [4, 6, 8, 5, 9, 10, 7, 7, 6, 5, 3, 3, 4, 8, 8, 3, 1, 4], "percent_imaginary": 0.8}, "mean_frequency_cm-1": null, "zero_point_energy_meV_per_atom": null, "vibrational_entropy_J_per_K_mol_atoms": null, "isochoric_heat_capacity_J_per_K_mol_atoms": null}, "structure": {"origin_choice": 2, "cell": {"a": 11.013}, "sites": [["Hg", "16c", 0, 0, 0], ["Mn", "16d", 0.5, 0.5, 0.5], ["S", "8a", 0.125, 0.125, 0.125], ["F", "48f", 0.4233, 0.125, 0.125]], "relaxed_in": "r²SCAN+U (U = 1.7 eV on Mn)", "starting_structure": "a measured one from the Crystallography Open Database"}, "ground_state": {"method": "r²SCAN+U", "program": "our DFT code", "energy_above_hull_meV_per_atom": 0, "magnetic_order": "antiferromagnetic"}, "notes_on_the_results": {"notes": ["With so small a gap the electrons are smeared by 0.15 eV, as a metal's are, which can put some of them across it.", "The band gap in r²SCAN+U is too small for Born charges, so the LO–TO splitting is left out near Γ, and the top of each band of modes may be too low. So may the highest frequency, and any gap between the bands may be too wide or not be real.", "It isn't settled whether any mode is imaginary. The lowest calculated mode is 14i cm⁻¹ at Γ. That mode's stiffness is within the calculation's noise of zero. It has 99% of its kinetic energy on Hg. Hg moves furthest.", "The sums over the modes don't count as values, since they need every mode to be real, which is in doubt. With every imaginary mode, which is 0.8% of all, taken as a real one of the same size, the sums over the zone give a mean frequency of 201 cm⁻¹, a zero-point energy of 37.3 meV per atom, and at 298 K an entropy of 33.7 and a heat capacity of 22.6 J/(K·mol of atoms).", "The forces are those of its calculated antiferromagnetic order at 0 K."]}, "run_times": {"this_property": ["Our DFT code, r²SCAN+U single point, 67 runs (spin-polarised): from 26 s (22 atoms, 128 k-points) to 3.8 min (22 atoms, 8×8×8 k-mesh) on 16 vCPUs (AMD EPYC), summing to 2.1 h.", "phonopy, phonon spectrum and thermal properties from given force constants (22 atoms): 3 s on 4 vCPUs (AMD EPYC).", "phonopy, phonon density of states from given force constants (22 atoms): 2 s on 4 vCPUs (AMD EPYC).", "phonopy, phonon dispersion from given force constants (22 atoms): 2 s on 4 vCPUs (AMD EPYC).", "Together these used 33 vCPU-hours."]}}